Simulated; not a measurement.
{"formula": "BiPdSnO6", "space_group": "P-31c", "property": "relaxed structure and formation energy", "method": {"name": "r²SCAN", "program": "dft", "known_error": "On oxides and halides in our tests, it missed measured formation enthalpies by 0.07 eV per atom and volumes by 1% on average. Its competing phases and elements may have used any of our builds. Put on one zero, their energies agreed within 0.13 meV per atom in nine of ten, but about one magnetic run in fifty ended in another state."}, "notes": ["A learned potential took the relaxation's first steps, and DFT finished it. No distortion of lower symmetry was looked for, except any that an order of spins or orbitals brings, so the crystal may be unstable against one.", "The values with spin–orbit coupling rest on a further run, with no atom moved. All the others leave it out. In our tests on four compounds of Pb, formation energies lay 0.12 eV per atom below measured enthalpies on average without the coupling, and 0.03 below with it.", "The hull is built from a list of measured and predicted phases of these elements, in the same method. Most of those were relaxed by a learned potential and then loosely by DFT, which in a few left the potential's cell as it was.", "In our tests the cohesive energies of 22 transition metals missed by 0.4 eV per atom on average, and a compound carries its elements' errors in proportion.", "Without spin–orbit coupling, which lowers free atoms of Tl, Pb, Bi and Po, the cohesive energy is too high.", "The states at the Fermi level are averaged over about 0.1 eV.", "Our list of phases has no other structure of this formula, so none was compared."], "structure": {"cell": {"a": 5.279, "c": 9.421}, "sites": [["Bi", "2b", 0, 0, 0], ["Pd", "2c", "1/3", "2/3", 0.25], ["Sn", "2d", "2/3", "1/3", 0.25], ["O", "12i", 0.0105, 0.3626, 0.1328]], "relaxed_in": "r²SCAN", "before_relaxation": {"source": "a calculated one from the Alexandria database", "space_group": "P-31c", "cell": {"a": 5.36, "c": 9.579}, "sites": [["Bi", "2b", 0, 0, 0], ["Pd", "2c", "1/3", "2/3", 0.25], ["Sn", "2d", "2/3", "1/3", 0.25], ["O", "12i", 0.0104, 0.3652, 0.1323]]}}, "values": {"formation_energy_eV_per_atom": -1.075, "energy_above_hull_meV_per_atom": 106, "cohesive_energy_eV_per_atom": 4.04, "band_gap_eV": 0.0, "states_at_fermi_level_per_eV_per_atom": 0.39, "unenhanced_sommerfeld_coefficient_mJ_per_K2_per_mol_of_atoms": 0.91, "density_g_per_cm3": 7.74, "volume_Å3_per_atom": 12.63, "magnetic_order": "none", "formation_energy_with_spin_orbit_eV_per_atom": -1.018, "band_gap_with_spin_orbit_eV": 0.0, "states_at_fermi_level_with_spin_orbit_per_eV_per_atom": 0.38, "dimensions_of_bonding": 3, "is_polar": false, "nearest_neighbours_Å": {"Pd–O": 1.99, "Sn–O": 2.06, "Bi–O": 2.26}, "neighbours": {"Bi": "6 O at 2.26 Å [BiO₆ octahedron]", "Pd": "6 O at 1.99 Å [PdO₆ octahedron, angles 84 to 92°]", "Sn": "6 O at 2.06 Å [SnO₆ octahedron, angles 81 to 94°]", "O": "1 Pd at 1.99 Å, 1 Sn at 2.06 Å and 1 Bi at 2.26 Å"}, "shortest_distances_of_other_pairs_Å": {"Pd–Sn": 3.05, "Bi–Pd": 3.85, "Bi–Sn": 3.85}, "lowest_mixture_of_other_formulas": [{"formula": "Bi3Pd3O11", "space_group": "Pn-3", "share_of_atoms": 0.63, "formation_energy_eV_per_atom": -0.884, "structure_is_by_analogy": true}, {"formula": "SnO2", "space_group": "P4_2/mnm", "share_of_atoms": 0.333, "formation_energy_eV_per_atom": -1.869, "structure_is_from": "the Materials Project"}, {"formula": "O2", "space_group": "C2/m", "share_of_atoms": 0.037, "formation_energy_eV_per_atom": -0.028, "structure_is_from": "the Materials Project"}], "energy_above_that_mixture_meV_per_atom": 106}, "notes_on_the_results": {"notes": ["Through its 6 O, Bi shares corners with 6 Pd and 6 Sn. Through its 6 O, Pd shares edges with 3 Sn, and corners with 6 Bi. Through its 6 O, Sn shares edges with 3 Pd, and corners with 6 Bi.", "The formation energy is relative to rhombohedral Bi, fcc Pd (ferromagnetic in r²SCAN, unlike the real metal; the moments lower that metal by about 10 meV per Pd atom), grey Sn and O₂ molecules.", "No lower state came from starting with parallel spins."]}, "run_times": {"relaxation_and_ground_state": ["The learned potential PET-MAD, first guess at the structure, which DFT may not use (18 atoms): 14 s on 4 vCPUs (AMD EPYC).", "r²SCAN single point, 4 runs (18 atoms): from 9 s (150 k-points, light settings) to 18 s (150 k-points, spin-polarised, light settings) on 4 vCPUs (AMD EPYC), summing to 55 s.", "r²SCAN single point (18 atoms, 600 k-points): 11 s on 16 vCPUs (AMD EPYC).", "r²SCAN relaxation (18 atoms, 196 k-points, 6 steps): 9 s on 16 vCPUs (AMD EPYC).", "r²SCAN single point with band energies (18 atoms, 320 k-points, bands at 144 k-points): 12 s on 16 vCPUs (AMD EPYC).", "r²SCAN single point with density of states (18 atoms, 75 k-points, 600-point k-mesh for the density of states): 10 s on 16 vCPUs (AMD EPYC).", "r²SCAN+SOC single point with density of states (18 atoms, 75 k-points, 600-point k-mesh for the density of states): 22 s on 16 vCPUs (AMD EPYC).", "Together these used 22 vCPU-minutes."]}}